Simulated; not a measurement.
{"subject": "Segregation of H as an interstitial, at charge -1, to the Σ3 (111)[1-10] symmetric tilt boundary of Si (diamond)", "series": ["Guests as interstitials at the Σ3 (111)[1-10] symmetric tilt boundary of Si (diamond), in which the guest or its charge changes", "H as an interstitial, at charge -1, at the grain boundaries of Si (diamond), in which the boundary changes"], "method": "Plane-wave PAW r²SCAN, at a cutoff of 510 eV, with no spin–orbit coupling, zero-point energy or entropy. The periodic cell has 180 sites and one guest for every 1.16 nm² of the boundary, 11.5 Å from its images. Its size is fixed, and its second boundary is 15.7 Å away. The learned potential PET-MAD proposed forms at the boundary from 61 starts, and another from 120 more. r²SCAN relaxed 19 of those forms, mostly the likeliest to be lowest, and then 7 distortions of its lowest. The perfect crystal, in a cell of 216 sites, was searched likewise. Throughout, the perfect crystal included, the guest is an added atom. It may prefer another sort of site, which isn't compared here. A guest beside a vacancy wasn't tried, and a large one may lie lower there. Relaxations ran to 0.015 eV/Å, looser than the program's default, on 4 k-points with a Gaussian smearing of 0.01 eV. Each energy is a single point, with a search for lower electronic states, extrapolated to no smearing. The other cells' meshes are about as dense. The other methods are such single points on r²SCAN's lowest structures, scaled to their own volume of Si: HSE06 (480 eV, lengths × 0.999), DD-PBE0 (480 eV, lengths × 1.0024) and PBEsol (480 eV, lengths × 0.9978). DD-PBE0 is the dielectric-dependent hybrid, with 8.5% of exact exchange, from r²SCAN's ε∞ of the crystal. The hybrids' search is the program's lighter one, without its test of stability. The cell's charge is fixed, on a uniform background. No energy or level is corrected for its images, whose effect only partly cancels between sites, and the boundary has no space charge of its own. Levels are one-electron energies, averaged over the k-points and counted from the perfect crystal's valence edge in the same method. Up to four near the gap are listed, if they lie in it or have a fifth of their weight near the guest. Neighbours are an element's atoms up to 1.25 times as far as its nearest. A Bader charge is left out where the program warned that the basins are ill-defined. A segregation energy is a form's energy less that of the guest's lowest form in the perfect crystal, so a negative one means that the boundary binds it. For that, the perfect crystal's form was copied to places in the middle of a grain of the same cell and relaxed there, and their mean is the zero. The other methods take one copy, and are corrected by how far that lies from the mean in r²SCAN. Whether the guest would dissolve or precipitate isn't tested.", "known_errors": "In our tests on 11 cases in semiconductors, twice the area moved the lowest segregation energy by 0.02 eV on average (5% of the mean size, and at most 0.15 eV). Harder searches on other potentials found a form over 0.05 eV lower, in the bulk or at the boundary, in none of 20 random cases.", "lab_check": "Too few measurements could be compared to pass or fail our segregation energies in semiconductors. The mean error of r²SCAN was 0.62 eV for 3 enthalpies in polycrystalline Si (52% of their size, with all of ours too weakly bound). The median of three of our higher-energy boundaries stood for a polycrystal.", "clean_boundary": {"method": "r²SCAN", "crystal": "diamond", "sigma": 3, "disorientation_deg": 60.0, "energy_J_m2": 0.018, "excess_volume_A": 0.02, "roomiest_hole_radius_A": 2.52, "roomiest_hole_radius_in_the_bulk_A": 2.36, "repeat_in_coincidence_cells": 1, "found_by": "A search of 1,403 trials on interatomic potentials, ranked by the learned PET-MAD, varied the grains' slide, the boundary's number of atoms and its repeat, at the crystal's composition. r²SCAN relaxed the lowest candidates, and this is the lowest of those that ended soundly, or the simplest that ties with it."}, "gap_of_the_perfect_crystal_eV": {"r²SCAN": 0.77, "HSE06": 1.14, "DD-PBE0": 0.99, "PBEsol": 0.47}, "in_the_perfect_crystal": [{"form": "interstitial", "r²SCAN": {"nearest_site_of_the_clean_cell_A": 2.02, "guest_to_neighbours_A": {"Si": [1.7]}, "guest_Voronoi_volume_A3": 13.9, "largest_move_of_the_host_A": 0.33, "guest_Bader_charge_e": -0.56, "levels": [{"eV": 0.11, "filling": 1.0, "share_on_the_guest": 0.16, "share_within_3.2_A": 0.4}]}}, {"form": "interstitial", "note": "An electron or hole lies mostly in the host's states.", "r²SCAN": {"nearest_site_of_the_clean_cell_A": 1.18, "guest_to_neighbours_A": {"Si": [1.62, 1.62]}, "guest_Voronoi_volume_A3": 18.7, "largest_move_of_the_host_A": 0.44, "cell_moment_muB": 0.77, "levels": [{"eV": 0.73, "filling": 1.0, "share_on_the_guest": 0.06, "share_within_3.2_A": 0.4}], "above_the_lowest_eV": 0.45}}], "in_a_grains_middle": [{"form": "interstitial", "r²SCAN": {"nearest_site_of_the_clean_cell_A": 2.03, "guest_to_neighbours_A": {"Si": [1.69]}, "guest_Voronoi_volume_A3": 13.9, "largest_move_of_the_host_A": 0.34, "guest_Bader_charge_e": -0.56, "levels": [{"eV": 0.32, "filling": 1.0, "share_on_the_guest": 0.16, "share_within_3.2_A": 0.45}], "copies_from_their_mean_eV": [0.0, 0.0, 0.0, 0.0, 0.0, 0.0]}, "HSE06": {"levels": [{"eV": 0.4, "filling": 1.0, "share_on_the_guest": 0.17, "share_within_3.2_A": 0.46}]}}], "at_the_boundary": [{"form": "interstitial, 0.3 Å from the plane", "such_places_per_nm2": 46.75, "r²SCAN": {"nearest_site_of_the_clean_cell_A": 2.06, "guest_to_neighbours_A": {"Si": [1.7]}, "guest_Voronoi_volume_A3": 14.4, "largest_move_of_the_host_A": 0.37, "guest_Bader_charge_e": -0.57, "levels": [{"eV": 0.34, "filling": 1.0, "share_on_the_guest": 0.14, "share_within_3.2_A": 0.43}], "segregation_energy_eV": -0.19}, "HSE06": {"levels": [{"eV": 0.41, "filling": 1.0, "share_on_the_guest": 0.15, "share_within_3.2_A": 0.44}]}}, {"form": "interstitial, on the plane", "such_places_per_nm2": 7.79, "r²SCAN": {"nearest_site_of_the_clean_cell_A": 2.51, "guest_to_neighbours_A": {"Si": [2.46, 2.47, 2.47, 2.48, 2.48, 2.49, 2.96, 2.97, 2.97, 2.98, 2.98, 2.99]}, "guest_Voronoi_volume_A3": 14.8, "largest_move_of_the_host_A": 0.05, "guest_Bader_charge_e": -0.4, "levels": [{"eV": -0.39, "filling": 1.0, "share_on_the_guest": 0.05, "share_within_3.2_A": 0.21}, {"eV": 0.17, "filling": 1.0, "share_on_the_guest": 0.23, "share_within_3.2_A": 0.48}], "segregation_energy_eV": -0.11}}, {"form": "interstitial, 3.1 Å from the plane", "such_places_per_nm2": 15.58, "r²SCAN": {"nearest_site_of_the_clean_cell_A": 2.02, "guest_to_neighbours_A": {"Si": [1.68]}, "guest_Voronoi_volume_A3": 13.9, "largest_move_of_the_host_A": 0.34, "guest_Bader_charge_e": -0.58, "levels": [{"eV": 0.29, "filling": 1.0, "share_on_the_guest": 0.17, "share_within_3.2_A": 0.43}], "segregation_energy_eV": 0.01}}, {"form": "interstitial, 3.7 Å from the plane", "such_places_per_nm2": 15.58, "r²SCAN": {"nearest_site_of_the_clean_cell_A": 2.03, "guest_to_neighbours_A": {"Si": [1.68]}, "guest_Voronoi_volume_A3": 13.9, "largest_move_of_the_host_A": 0.34, "guest_Bader_charge_e": -0.57, "levels": [{"eV": 0.35, "filling": 1.0, "share_on_the_guest": 0.16, "share_within_3.2_A": 0.44}], "segregation_energy_eV": 0.02}}, {"form": "interstitial, 2.7 Å from the plane", "such_places_per_nm2": 15.58, "r²SCAN": {"nearest_site_of_the_clean_cell_A": 2.04, "guest_to_neighbours_A": {"Si": [1.69]}, "guest_Voronoi_volume_A3": 13.9, "largest_move_of_the_host_A": 0.35, "guest_Bader_charge_e": -0.57, "levels": [{"eV": 0.38, "filling": 1.0, "share_on_the_guest": 0.16, "share_within_3.2_A": 0.44}], "segregation_energy_eV": 0.06}}, {"form": "interstitial, 1.6 Å from the plane", "such_places_per_nm2": 46.75, "r²SCAN": {"nearest_site_of_the_clean_cell_A": 1.14, "guest_to_neighbours_A": {"Si": [1.59, 1.64]}, "guest_Voronoi_volume_A3": 18.5, "largest_move_of_the_host_A": 0.5, "levels": [{"eV": 0.85, "filling": 0.8, "share_on_the_guest": 0.05, "share_within_3.2_A": 0.34}], "segregation_energy_eV": 0.4}}], "lowest_form": {"segregation_energy_eV": {"r²SCAN": -0.19, "HSE06": -0.19, "DD-PBE0": -0.17, "PBEsol": -0.15}, "agreement": "The methods agree on the sign. In r²SCAN, HSE06, DD-PBE0 and PBEsol the boundary binds the guest. They span 0.04 eV, or 21% of the largest."}, "structure": {"about": "The lowest form at the boundary, relaxed in r²SCAN, in Å, from the guest outwards. The boundary is normal to z.", "cell": [[11.549, 0.0, 0.0], [5.774, 10.002, 0.0], [0.0, 0.0, 31.471]], "atoms": "H 0.00 0.00 0.00; Si 1.33 0.77 -0.73; Si 1.66 0.96 1.57; Si -2.25 0.94 -0.88; Si -0.31 -2.42 -0.88; Si -0.36 2.08 -1.68; Si 1.62 -1.35 -1.68; Si -2.20 0.94 1.49; Si -0.29 -2.38 1.49; Si -2.22 -1.28 -1.65; Si -0.29 2.05 2.30; Si 1.63 -1.28 2.30; Si -2.21 -1.28 2.28; Si 3.38 1.95 -1.61; Si -0.31 4.28 -0.87; Si 3.55 -2.41 -0.87; Si -0.31 2.06 -4.02; Si 1.62 -1.30 -4.02; Si -0.30 4.27 1.51; Si 3.55 -2.39 1.51; Si 3.58 2.07 2.32; Si -2.24 -1.29 -4.00; Si -0.31 -0.18 -4.78; Si -4.15 -2.40 -0.87; Si -4.20 2.03 -1.65; Si -0.34 -4.65 -1.65; Si -4.14 -2.39 1.50; Si -0.30 2.06 4.65; Si 1.63 -1.29 4.65; Si -4.13 2.04 2.29; Si -0.30 -4.60 2.29; Si -2.22 -1.28 4.64; Si -0.30 -0.17 5.43; Si 3.52 4.20 -0.88; Si 5.40 0.95 -0.88; Si 3.53 2.04 -3.96; Si 3.56 4.28 1.50; Si 5.48 0.94 1.50; Si 1.62 3.15 -4.79; Si 3.54 -0.17 -4.79; Si -4.17 2.05 -4.00; Si -0.31 -4.64 -4.00; Si -2.25 3.15 -4.80; Si 1.61 -3.52 -4.80; Si 3.57 2.06 4.67; Si -4.16 -0.18 -4.79; Si -2.23 -3.51 -4.79; Si -6.08 -1.28 -1.64; Si -4.15 -4.63 -1.64; Si 1.63 3.16 5.44; Si 3.55 -0.17 5.44; Si -4.15 2.05 4.64; Si -0.30 -4.62 4.64; Si -6.07 -1.28 2.29; Si -4.14 -4.62 2.29; Si -2.23 3.16 5.44; Si 1.63 -3.51 5.44; Si -4.15 -0.17 5.43; Si -2.22 -3.50 5.43; Si -0.31 -0.18 -7.14; Si -6.09 -1.29 -4.00; Si -4.16 -4.63 -4.00; Si -6.07 -1.28 4.64; Si -4.15 -4.62 4.64; Si -0.30 -0.17 7.79; Si 5.45 3.14 -4.79; Si 1.62 3.16 -7.15; Si 3.54 -0.18 -7.15; Si -2.24 3.16 -7.15; Si 1.61 -3.52 -7.15; Si 1.62 0.93 -7.93; Si -4.16 -0.18 -7.14; Si -2.23 -3.51 -7.14; Si -2.23 0.93 -7.93; Si -0.31 -2.40 -7.93; Si 5.49 3.17 5.45; Si -6.08 -3.51 -4.78; Si 7.37 4.26 -0.87; Si 1.63 3.16 7.79; Si 3.55 -0.17 7.79; Si 7.40 4.27 1.51; Si -2.22 3.16 7.80; Si 1.63 -3.51 7.80; Si 1.63 0.94 8.58; Si -4.15 -0.17 7.79; Si -2.22 -3.51 7.79; Si -6.07 -3.51 5.43; Si -2.22 0.94 8.58; Si -0.30 -2.39 8.58; Si -0.31 4.27 -7.93; Si 3.54 -2.40 -7.93; Si -4.16 -2.40 -7.93; Si -8.02 -4.63 -1.65; Si -8.00 -4.62 2.29; Si 5.46 3.15 -7.15; Si -0.30 4.27 8.58; Si 3.55 -2.40 8.58; Si 3.54 4.27 -7.94; Si 5.47 0.93 -7.94; Si -4.15 -2.39 8.58; Si -6.08 -3.51 -7.14; Si 5.48 3.17 7.80; Si -8.01 -4.63 -4.01; Si 3.55 4.27 8.58; Si 5.48 0.94 8.58; Si -8.00 -4.62 4.65; Si 1.62 0.93 -10.29; Si -6.07 -3.51 7.79; Si -2.23 0.93 -10.29; Si -0.31 -2.40 -10.29; Si 1.63 0.94 10.93; Si -0.31 4.27 -10.29; Si 3.54 -2.40 -10.29; Si -2.22 0.94 10.94; Si -0.30 -2.40 10.94; Si -0.31 2.05 -11.08; Si 1.62 -1.29 -11.08; Si -4.16 -2.40 -10.29; Si -2.23 -1.29 -11.08; Si 7.38 4.26 -7.94; Si 3.54 4.27 -10.29; Si 5.47 0.93 -10.29; Si -0.30 4.27 10.94; Si 3.55 -2.40 10.94; Si 3.54 2.05 -11.08; Si -0.30 2.05 11.72; Si 1.62 -1.28 11.72; Si -4.15 -2.40 10.94; Si -2.22 -1.28 11.72; Si -4.16 2.04 -11.08; Si -0.31 -4.62 -11.08; Si 7.40 4.27 8.59; Si 3.55 4.27 10.94; Si 5.48 0.94 10.94; Si 3.55 2.05 11.72; Si -4.15 2.05 11.73; Si -0.30 -4.62 11.73; Si -6.08 -1.29 -11.08; Si -4.16 -4.62 -11.08; Si -6.07 -1.28 11.72; Si -4.15 -4.62 11.72; Si 7.39 4.27 -10.30; Si -0.30 2.05 -13.43; Si 1.62 -1.29 -13.43; Si -2.23 -1.29 -13.43; Si 7.40 4.27 10.95; Si 3.54 2.05 -13.43; Si -4.15 2.05 -13.44; Si -0.30 -4.62 -13.44; Si -0.30 -0.18 -14.22; Si -0.30 2.05 14.08; Si 1.62 -1.29 14.08; Si -2.23 -1.29 14.08; Si -8.01 -4.62 -11.08; Si 1.62 3.16 -14.22; Si 3.55 -0.18 -14.22; Si 3.55 2.05 14.08; Si -2.23 3.16 -14.22; Si 1.62 -3.51 -14.22; Si -6.08 -1.29 -13.43; Si -4.15 -4.62 -13.43; Si -2.23 -3.51 -14.22; Si -4.15 -0.18 -14.22; Si -4.15 2.05 14.08; Si -0.30 -4.62 14.08; Si -0.30 -0.17 14.87; Si -8.00 -4.62 11.73; Si 1.62 3.16 14.87; Si 3.55 -0.17 14.87; Si -2.23 3.16 14.87; Si 1.62 -3.51 14.87; Si -6.08 -1.29 14.08; Si -4.15 -4.62 14.08; Si -4.15 -0.18 14.87; Si -2.23 -3.51 14.87; Si 5.47 3.16 -14.22; Si -6.08 -3.51 -14.22; Si 5.47 3.16 14.87; Si -8.00 -4.62 -13.43; Si -6.08 -3.51 14.87; Si -8.00 -4.62 14.08"}, "run_times": ["relaxations with the learned potential PET-MAD, which propose the guest's sites, 2 runs (180 to 216 atoms): 213 to 277 s each on 16 vCPUs (AMD EPYC).", "r²SCAN relaxation, 54 runs (180 to 217 atoms): 120 to 571 s each on 8 vCPUs (AMD EPYC, AMD EPYC 9755, AMD EPYC 9845, Intel Xeon, Intel Xeon 6975P-C, Intel Xeon Platinum 8488C).", "drawing starts for a learned potential, 2 runs (180 to 216 atoms): 4 to 5 s each on 4 vCPUs (AMD EPYC, Intel Xeon).", "relaxations with a learned potential, and not DFT, 2 runs (181 to 217 atoms): 8 to 13 s each on one shared H100.", "r²SCAN single point, with a search for lower electronic states, in the DFT code, 4 runs (180 to 216 atoms): 274 to 632 s each on 16 vCPUs (AMD EPYC, AMD EPYC 9755, Intel Xeon).", "r²SCAN single point, with a search for lower electronic states, in the DFT code, 2 runs (217 atoms): 20 to 33 s each on one H200.", "r²SCAN single point, with a search for lower electronic states, in the DFT code, 10 runs (181 atoms): 18 to 25 s each on one H100.", "r²SCAN band edges of the perfect crystal (2 atoms): 3 s on 16 vCPUs (AMD EPYC).", "HSE06 stresses of the perfect crystal, for its lattice, in the DFT code (2 atoms): 7 s on 16 vCPUs (AMD EPYC).", "HSE06 single point, with a search for lower electronic states, in the DFT code, 3 runs (180 to 181 atoms): 35 to 36 s each on one H100.", "HSE06 band edges of the perfect crystal (2 atoms): 5 s on 16 vCPUs (AMD EPYC).", "r²SCAN electronic permittivity of the perfect crystal (2 atoms): 3 s on 16 vCPUs (AMD EPYC).", "DD-PBE0 stresses of the perfect crystal, for its lattice, in the DFT code (2 atoms): 12 s on 16 vCPUs (AMD EPYC).", "DD-PBE0 single point, with a search for lower electronic states, in the DFT code, 3 runs (180 to 181 atoms): 37 to 40 s each on one H100.", "DD-PBE0 band edges of the perfect crystal (2 atoms): 6 s on 16 vCPUs (AMD EPYC).", "PBEsol stresses of the perfect crystal, for its lattice, in the DFT code (2 atoms): 3 s on 16 vCPUs (AMD EPYC).", "PBEsol single point, with a search for lower electronic states, in the DFT code, 3 runs (180 to 181 atoms): 14 to 17 s each on one H100.", "PBEsol band edges of the perfect crystal (2 atoms): 3 s on 16 vCPUs (AMD EPYC)."]}